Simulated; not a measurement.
{"formula": "SnTe", "space_group": "Fm-3m", "property": "the elastic constants, and the bulk, shear and Young's moduli", "method": {"name": "small strains, starting from the crystal as relaxed in vdW-DF-cx", "program": "VASP 6.6.1", "run_in": "vdW-DF-cx", "as_run": ["VASP strained the relaxed crystal, in vdW-DF-cx."], "in_general": "The cell is strained slightly along each independent direction, its atoms are relaxed, and the elastic constants are read from the stresses, in the ground state's own method and magnetic order. The moduli are Hill's means for a dense polycrystal at 0 K. They say how a perfect crystal gives at first, and nothing of when it yields or breaks. Our DFT code, VASP or ABINIT gives the forces and stresses, and our own scripts fit the constants to them. Outside our DFT code they also relax the atoms, and they correct VASP's stress for its cutoff."}, "notes": ["VASP strained the relaxed crystal, in vdW-DF-cx."], "caution": "Some of these results are doubtful; see the notes after them.", "values": {"bulk_modulus_in_GPa": 46, "shear_modulus_in_GPa": 30, "Young's_modulus_in_GPa": 74}, "structure": {"cell": {"a": 6.311}, "sites": [["Sn", "4a", 0, 0, 0], ["Te", "4b", 0.5, 0.5, 0.5]], "relaxed_in": "vdW-DF-cx", "starting_structure": "a measured one from the Crystallography Open Database"}, "notes_on_the_results": {"notes": ["Elastic constants in GPa (atoms relaxed under strains of about 1%): C₁₁ = 137, C₁₂ = 0.8, C₄₄ = 16.2.", "A polycrystal, by Hill's mean: bulk modulus 46.3 GPa, shear modulus 30.2 GPa, Young's modulus 74.4 GPa, Poisson's ratio 0.23. The crystal is so anisotropic that the mean is only a rough guide, since Reuss's and Voigt's bounds put the shear modulus between 23.4 and 37.0 GPa."]}, "run_times": {"this_calculation": ["The learned potential PET-OMat, finite-difference Hessian to precondition DFT's relaxation, 2 runs (2 atoms): 1 s each on 4 vCPUs (AMD EPYC).", "VASP, vdW-DF-cx relaxation in a fixed cell for the elastic constants, 2 runs (2 atoms, 9×9×9 k-mesh, 1 step): 26 to 29 s each on 16 vCPUs (AMD EPYC).", "Together these used 15 vCPU-minutes."]}}